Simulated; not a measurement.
{"formula": "Fr4NpF10", "space_group": "I4/m", "property": "Mössbauer parameters", "of": {"nucleus": "237Np"}, "method": {"name": "r²SCAN", "program": "dft", "known_error": "In our tests its isomer shifts missed 6 measured ones by 6 mm/s on average, of a range of 92."}, "notes": ["The parameters are for atoms at rest. They are calculated with harder PAW data than usual. Velocities are for the γ ray of 59.54 keV. They are calculated without the U, on the structure and in the magnetic order that r²SCAN+U gave. The coupling is eQVzz, for the ground level's tabulated quadrupole moment Q of +3886 mb (Stone, IAEA, INDC(NDS)-0833, 2021).", "The isomer shift is against NpAl₂, from the density at the nucleus by a straight line that is fitted to the measured shifts of 6 sites. So few sites, of which only one is in a metal, make the known error itself unsure. The one of Np(VI) was missed by 16 mm/s when it was left out of the fit. We haven't compared this nucleus's calculated couplings with measured ones.", "Spin–orbit coupling is left out, which can move the gradients at and beside Np. In our tests it moved some heavy elements' by next to nothing, and Bi's in Bi₂Se₃ by over half.", "The gradients are those of the magnetic state, whose order, uneven filling of the orbitals or slight distortion can give a site a gradient or an asymmetry that the structure's symmetry forbids.", "The remaining notes are on the crystal's structure and ground state.", "Nearly all the compounds of Fr from which the hull is built are copies of like elements' compounds, so a missing competing phase is likelier than usual.", "The ground state's moments on neptunium are the spins alone, without the orbital moments that spin–orbit coupling brings. The real moments on neptunium, and their order, may be quite different, or they may vanish.", "With spin–orbit coupling a gap in r²SCAN+U is usually too narrow, so it needn't be nearer the real one than the gap without.", "r²SCAN+U can choose the wrong magnetic order, or give one to a crystal that really has none."], "caution": "The crystal's structure or ground state is in some doubt; see the notes after the results.", "values": {"sites": {"Np": {"isomer_shift_mm_per_s": -57, "quadrupole_coupling_mm_per_s": null}}}, "structure": {"cell": {"a": 10.394, "c": 6.893}, "sites": [["Fr", "8h", 0.1966, 0.4046, 0], ["Np", "2a", 0, 0, 0], ["F", "4d", 0, 0.5, 0.25], ["F", "16i", 0.0783, 0.1473, 0.1776]], "relaxed_in": "r²SCAN+U (U = 1 eV on Np)", "starting_structure": "a guess, made by putting other elements into another crystal's structure, with its cell estimated from like compounds, by learned potentials and a fit to DFT's volumes"}, "ground_state": {"method": "r²SCAN+U", "program": "dft", "energy_above_hull_meV_per_atom": 0, "magnetic_order": "ferromagnetic", "kind_of_order_is_decided_in_this_method": false}, "notes_on_the_results": {"notes": ["At Np the calculation gives a quadrupole coupling eQVzz of +8.32 mm/s, from Vzz = +4.25 along c and η = 0, with Vzz in 10²¹ V/m².", "No quadrupole coupling is given as a value, since the f shell may be partly filled, and this calculation can't be relied on for which of its orbitals are filled.", "No hyperfine field is given, since at Np it usually comes mostly from the 5f electrons' orbital moment, which needs spin–orbit coupling.", "The remaining notes are on the crystal's structure and ground state.", "The magnetic order is undecided, since the lowest states are too close to rank with confidence.", "The electrons with a U may settle in several states, and this is the lowest that a search found in this cell."]}, "run_times": {"this_property": ["r²SCAN single point (15 atoms, 32 k-points, spin-polarised): 78 s on 4 vCPUs (Intel Xeon).", "r²SCAN single point (15 atoms, 108 k-points, spin-polarised): 14 s on 16 vCPUs (AMD EPYC).", "r²SCAN single point with electric field gradients (15 atoms, 108 k-points, spin-polarised, 800 eV cutoff): 34 s on 16 vCPUs (AMD EPYC).", "Together these used 18 vCPU-minutes."]}}